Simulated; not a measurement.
{"formula": "Sr(IO3)2", "space_group": "P-1", "property": "elastic stiffness", "method": {"name": "r²SCAN, from the stresses under strains of about 1% with the atoms relaxed, at 0 K", "program": "dft", "known_error": "In our tests of r²SCAN on semiconductors and insulators without moments, the bulk modulus was typically 6% from the measured one (167 crystals), and the shear modulus 4%, mostly too high (57)."}, "notes": ["The constants are the independent ones, in Voigt's notation, with x along a and y in the plane of a and b.", "The first three moduli are a polycrystal's, as Hill's means of Reuss's and Voigt's bounds, and they give the sound speeds and the Debye temperature. The hydrostatic bulk modulus is a single crystal's, in the limit of zero pressure. The minimum conductivity is Cahill's estimate of what vibrations alone would carry in the same solid fully disordered, at high temperature, and isn't the crystal's.", "An elastically stable crystal can still have unstable vibrations.", "The values leave out spin–orbit coupling.", "The remaining notes are on the crystal's structure and ground state.", "The gap in r²SCAN is typically 20 to 30% too narrow, by our tests."], "structure": {"cell": {"a": 7.048, "b": 7.079, "c": 13.125, "alpha": 83.95, "beta": 84.55, "gamma": 63.27}, "sites": [["Sr", "2i", 0.0132, 0.1344, 0.1351], ["Sr", "2i", 0.0489, 0.6861, 0.3731], ["I", "2i", 0.3138, 0.4868, 0.1151], ["I", "2i", 0.3129, 0.1694, 0.8644], ["I", "2i", 0.3328, 0.6104, 0.6169], ["I", "2i", 0.3372, 0.045, 0.3778], ["O", "2i", 0.0646, 0.4684, 0.1425], ["O", "2i", 0.0947, 0.0554, 0.3326], ["O", "2i", 0.1495, 0.5331, 0.5665], ["O", "2i", 0.1786, 0.0511, 0.9539], ["O", "2i", 0.236, 0.1099, 0.7485], ["O", "2i", 0.2364, 0.7293, 0.1772], ["O", "2i", 0.2615, 0.06, 0.5136], ["O", "2i", 0.2812, 0.5708, 0.9798], ["O", "2i", 0.2945, 0.5699, 0.7537], ["O", "2i", 0.3129, 0.3099, 0.3419], ["O", "2i", 0.4196, 0.0469, 0.1367], ["O", "2i", 0.4238, 0.6332, 0.4058]], "relaxed_in": "r²SCAN", "starting_structure": "a measured one from the Crystallography Open Database"}, "values": {"bulk_modulus_GPa": 37.8, "shear_modulus_GPa": 22.5, "young_modulus_GPa": 56.3, "poisson_ratio": 0.25, "elastically_stable": true, "elastic_constants_GPa": {"C11": 64.3, "C12": 22.2, "C13": 23.4, "C22": 68.6, "C23": 18.6, "C33": 79.8, "C44": 19.2, "C55": 24.1, "C66": 23.2, "C14": -0.3, "C15": -1.8, "C16": -3.4, "C24": -3.9, "C25": -0.5, "C26": 7.4, "C34": 3.9, "C35": -0.1, "C36": -3.1, "C45": -2.6, "C46": -1.0, "C56": 0.6}, "density_g_per_cm3": 5.0, "hydrostatic_bulk_modulus_GPa": 37.6, "bulk_modulus_bounds_GPa": [37.6, 37.9], "shear_modulus_bounds_GPa": [21.8, 23.2], "universal_anisotropy_index": 0.33, "bulk_over_shear_modulus": 1.68, "young_moduli_along_x_y_z_GPa": [52.0, 55.1, 67.8], "linear_compressibilities_along_x_y_z_per_TPa": [9.53, 9.59, 7.44], "longitudinal_sound_speed_km_per_s": 3.68, "transverse_sound_speed_km_per_s": 2.12, "mean_sound_speed_km_per_s": 2.35, "debye_temperature_K": 277, "minimum_lattice_thermal_conductivity_W_per_m_K": 0.69}, "measured": ["Measured: density 5.05 g/cm³ (288 K).", "Measured: density 5.045 g/cm³ (288 K)."], "ground_state": {"method": "r²SCAN", "program": "dft", "energy_above_hull_meV_per_atom": 0, "magnetic_order": "none"}, "run_times": {"this_property": ["r²SCAN relaxation in a fixed cell for the elastic constants, 13 runs (36 atoms, 32 k-points): from 29 s (3 steps) to 3.0 min (7 steps) on 16 vCPUs, summing to 16 min."]}}